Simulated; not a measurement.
{"formula": "MnFeO4", "space_group": "P2/c", "property": "relaxed structure and formation energy", "method": {"name": "r²SCAN+U (U = 1.7 eV on Mn and 2.5 eV on Fe)", "program": "dft", "known_error": "On oxides and halides with a U in our tests, it missed measured formation enthalpies by 0.03 eV per atom and volumes by 1% on average. Its competing phases and elements may have used any of our builds. Put on one zero, their energies agreed within 0.13 meV per atom in nine of ten, but about one magnetic run in fifty ended in another state."}, "notes": ["A learned potential took the relaxation's first steps, and DFT finished it. No distortion of lower symmetry was looked for, except any that an order of spins or orbitals brings, so the crystal may be unstable against one.", "The hull is built from a list of measured and predicted phases of these elements, in the same method. Most of those were relaxed by a learned potential and then loosely by DFT, which in a few left the potential's cell as it was.", "The energies of the metals with a U, and of O₂, F₂ and Cl₂, each have a shift that is fitted to measured formation enthalpies.", "The states at the Fermi level are averaged over about 0.1 eV.", "A label such as O1 counts that element's sites, in the structure's order.", "The formation energy is relative to Mn's fitted energy, Fe's fitted energy and O₂'s fitted energy.", "The relaxed crystal is itself among the listed phases, one from the Materials Project.", "r²SCAN+U can choose the wrong magnetic order, or give one to a crystal that really has none."], "caution": "Some of these results are doubtful; see the notes after them.", "values": {"formation_energy_eV_per_atom": -1.503, "energy_above_hull_meV_per_atom": 125, "band_gap_eV": 0.0, "states_at_fermi_level_per_eV_per_atom": 0.23, "unenhanced_sommerfeld_coefficient_mJ_per_K2_per_mol_of_atoms": 0.53, "density_g_per_cm3": 5.08, "volume_Å3_per_atom": 9.52, "magnetic_order": "ferromagnetic", "kind_of_order_is_decided_in_this_method": true, "net_moment_μB_per_formula_unit": 7.0, "dimensions_of_bonding": 3, "is_polar": false, "nearest_neighbours_Å": {"Fe–O": 1.89, "Mn–O": 1.89}, "neighbours": {"Mn": "6 O (2 at 1.89 and 4 at 1.90 Å) [MnO₆ octahedron, angles 81 to 96°]", "Fe": "6 O (2 at 1.89, 2 at 1.93 and 2 at 1.99 Å) [FeO₆ octahedron, angles 81 to 100°]", "O1": "2 Mn at 1.89 and 1.90 Å and 1 Fe at 1.93 Å", "O2": "2 Fe at 1.89 and 1.99 Å and 1 Mn at 1.90 Å"}, "shortest_distances_of_other_pairs_Å": {"Mn–Mn": 2.89, "Fe–Fe": 2.95, "Mn–Fe": 3.4}, "lowest_mixture_of_other_formulas": [{"formula": "MnO2", "space_group": "P4_2/mnm", "share_of_atoms": 0.5, "formation_energy_eV_per_atom": -1.836, "structure_is_from": "the Materials Project"}, {"formula": "Fe2O3", "space_group": "R-3c", "share_of_atoms": 0.417, "formation_energy_eV_per_atom": -1.703, "structure_is_from": "the Materials Project"}, {"formula": "O2", "share_of_atoms": 0.083}], "energy_above_that_mixture_meV_per_atom": 125}, "structure": {"cell": {"a": 4.4, "b": 5.386, "c": 4.824, "beta": 91.2}, "sites": [["Mn", "2e", 0, 0.1471, 0.25], ["Fe", "2f", 0.5, 0.6581, 0.25], ["O", "4g", 0.2288, 0.1101, 0.9255], ["O", "4g", 0.2664, 0.382, 0.4199]], "relaxed_in": "r²SCAN+U (U = 1.7 eV on Mn and 2.5 eV on Fe)", "before_relaxation": {"source": "a calculated one from the Alexandria database", "space_group": "P2/c", "cell": {"a": 4.419, "b": 5.586, "c": 4.951, "beta": 91.08}, "sites": [["Mn", "2e", 0, 0.1443, 0.25], ["Fe", "2f", 0.5, 0.6569, 0.25], ["O", "4g", 0.2297, 0.1092, 0.926], ["O", "4g", 0.2622, 0.3805, 0.4116]]}}, "notes_on_the_results": {"notes": ["Through its 6 O, Mn shares edges with 2 Mn, and corners with 8 Fe. Through its 6 O, Fe shares edges with 2 Fe, and corners with 8 Mn.", "Learned potentials relaxed some other structures of this formula and put them higher, and DFT didn't calculate them. The nearest is in space group Cmcm, and is estimated to lie about 140 meV per atom higher.", "Occupations of the d shells' natural orbitals, out of 1 for each spin, with U = 2.5 eV on Fe and 1.7 eV on Mn: Mn, majority 0.99, 0.98, 0.97, 0.53, 0.52 and minority 0.30, 0.29, 0.13, 0.11, 0.10; Fe, majority 0.99 × 3, 0.92, 0.85 and minority 0.32, 0.28, 0.15, 0.12, 0.11.", "The electrons with a U may settle in several states, and this is the lowest that a search found in this cell.", "It has no gap, as the valence and conduction bands overlap, by at least 0.39 eV.", "The crystal comes out as a metal with its U, which suits insulators: a U favours moments, and an order of charges or orbitals that would open a gap can be missed."]}, "run_times": {"relaxation_and_ground_state": ["The learned potential PET-OMat, first guess at the structure, which DFT may not use (12 atoms): 10 s on 4 vCPUs (Intel Xeon).", "r²SCAN+U single point, 20 runs (12 atoms): from 7 s (48 k-points, spin-polarised, light settings) to 24 s (72 k-points, spin-polarised) on 4 vCPUs (AMD EPYC), summing to 4.4 min.", "r²SCAN+U single point, 42 runs (spin-polarised): from 7 s (12 atoms, 240 k-points, light settings) to 35 s (12 atoms, 200 k-points, light settings) on 16 vCPUs (AMD EPYC), summing to 11 min.", "r²SCAN+U search for the lowest filling of the orbitals, 3 runs (12 atoms, 24 k-points, spin-polarised, light settings): 7 to 16 s each on 4 vCPUs (AMD EPYC), summing to 37 s.", "r²SCAN+U relaxation, 10 runs (spin-polarised): from 27 s (12 atoms, 336 k-points, 7 steps) to 1.7 min (24 atoms, 192 k-points, 13 steps) on 16 vCPUs (AMD EPYC), summing to 8.4 min.", "r²SCAN+U single point with band energies, 4 runs (12 atoms, 770 k-points, spin-polarised): from 20 s (bands at 25 k-points) to 31 s (bands at 524 k-points) on 16 vCPUs (AMD EPYC), summing to 93 s.", "Together these used 5.8 vCPU-hours."]}}